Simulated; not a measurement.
{"formula": "Rb4LiCd3F12", "space_group": "Im-3m", "property": "electric field gradients and quadrupole couplings", "method": {"name": "r²SCAN", "program": "dft", "known_error": "In our tests on 74 crystals, none a known magnet or with a U, 83 quadrupole couplings lay typically 10% from the measured ones, but small ones can be far off, and in four salts with nearly degenerate d orbitals Fe's Mössbauer splittings were mostly 1.6 to 3 times too large."}, "notes": ["The gradients are for atoms at rest. Vzz is the tensor's principal value of largest size. A coupling is the size of eQVzz/h, for the isotope's tabulated quadrupole moment Q (Stone, IAEA, INDC(NDS)-0833, 2021). A site's number counts its element's sites in the structure's order.", "The gradients are those of the magnetic state, whose order, uneven filling of the orbitals or slight distortion can give a site a gradient or an asymmetry that the structure's symmetry forbids. Where it makes a site's atoms differ, the largest is given. An NQR line leaves out the hyperfine field of that order, which would split it.", "The remaining notes are on the crystal's structure and ground state.", "Without a U, r²SCAN can turn an insulating oxide or halide with moments into a metal.", "r²SCAN can give a metal moments that are too large, or that the real one lacks, and can choose the wrong order."], "caution": "Some of these results are doubtful; see the notes after them.", "structure": {"cell": {"a": 8.657}, "sites": [["Rb", "8c", 0.25, 0.25, 0.25], ["Li", "2a", 0, 0, 0], ["Cd", "6b", 0, 0.5, 0.5], ["F", "12d", 0.25, 0, 0.5], ["F", "12e", 0.2496, 0, 0]], "relaxed_in": "r²SCAN", "starting_structure": "a calculated one from the Alexandria database"}, "values": {"sites": {"Rb": {"Vzz_1e21_V_per_m2": -2.67, "asymmetry": 0.0, "Vzz_axis": "along ⟨111⟩", "isotope": "87Rb", "quadrupole_coupling_size_MHz": 8.62, "highest_NQR_line_MHz": 4.31}, "Li": {"Vzz_1e21_V_per_m2": 0.0}, "Cd": {"Vzz_1e21_V_per_m2": -1.37, "asymmetry": 0.0}, "F1": {"Vzz_1e21_V_per_m2": 10.9, "asymmetry": 0.0}, "F2": {"Vzz_1e21_V_per_m2": 10.1, "asymmetry": 0.0}}}, "ground_state": {"method": "r²SCAN", "program": "dft", "energy_above_hull_meV_per_atom": 14, "magnetic_order": "ferromagnetic"}, "notes_on_the_results": {"notes": ["Among the atoms of Rb, Vzz lies along 4 different directions.", "At Cd, F1 and F2, a coarser mesh of k-points may change the gradient by up to a quarter, or by 0.04 × 10²¹ V/m² where it is small.", "The remaining notes are on the crystal's structure and ground state.", "The ground state's Fermi level lies about 0.2 eV below a gap of about 4.8 eV, with 1 hole between them for every 20 atoms. A functional without exact exchange, or a high symmetry, can spread out a carrier that the real crystal traps."]}, "run_times": {"this_property": ["r²SCAN single point with electric field gradients, 2 runs (20 atoms, spin-polarised): 26 s (7×7×7 k-mesh) and 49 s (9×9×9 k-mesh) on 16 vCPUs (Intel Xeon)."]}}